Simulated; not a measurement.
{"formula": "RhPt2Sn4", "space_group": "R-3m", "property": "relaxed structure and formation energy", "method": {"name": "r²SCAN", "program": "our DFT code", "known_error": "On alloys and other crystals with few anions or none in our tests, it missed measured formation enthalpies by 0.05 eV per atom and volumes by 1.5% on average. Its competing phases and elements may have used any of our builds. Put on one zero, their energies agreed within 0.13 meV per atom in nine of ten, but about one magnetic run in fifty ended in another state."}, "notes": ["A learned potential took the relaxation's first steps, and DFT finished it. No distortion of lower symmetry was looked for, except any that an order of spins or orbitals brings, so the crystal may be unstable against one.", "The values with spin–orbit coupling rest on a further run, with no atom moved. All the others leave it out. In our tests on six compounds, our DFT code and VASP differed by 0.01 eV per atom on average in the coupling's effect on the formation energy.", "The hull is built from a list of measured and predicted phases of these elements, in the same method. Most of those were relaxed by a learned potential and then loosely by DFT, which in a few left the potential's cell as it was.", "In our tests the cohesive energies of 22 transition metals missed by 0.4 eV per atom on average, and a compound carries its elements' errors in proportion.", "The states at the Fermi level are averaged over about 0.1 eV.", "A label such as Sn1 counts that element's sites, in the structure's order.", "The formation energy is relative to fcc Rh, fcc Pt and grey Sn.", "Our list of phases has no other structure of this formula, so none was compared.", "r²SCAN puts grey tin, the reference for Sn, about 0.1 eV per atom too far below white tin, the metal (against the real difference in Mehl et al., arXiv:2010.07168). So a metal's formation energy can be about 0.1 eV too high for each Sn atom, as our fit to measured intermetallics also finds, with a wide scatter. That changes its energy above the hull only where elemental Sn is a competing phase."], "structure": {"cell": {"a": 4.234, "c": 28.277}, "sites": [["Rh", "3a", 0, 0, 0], ["Pt", "6c", 0, 0, 0.0973], ["Sn", "6c", 0, 0, 0.1999], ["Sn", "6c", 0, 0, 0.377]], "relaxed_in": "r²SCAN", "before_relaxation": {"source": "a calculated one from the Alexandria database", "space_group": "R-3m", "cell": {"a": 4.273, "c": 28.498}, "sites": [["Rh", "3a", 0, 0, 0], ["Pt", "6c", 0, 0, 0.0972], ["Sn", "6c", 0, 0, 0.1997], ["Sn", "6c", 0, 0, 0.377]]}}, "values": {"formation_energy_eV_per_atom": -0.488, "energy_above_hull_meV_per_atom": 33, "cohesive_energy_eV_per_atom": 4.75, "band_gap_eV": 0.0, "states_at_fermi_level_per_eV_per_atom": 0.34, "unenhanced_sommerfeld_coefficient_mJ_per_K2_per_mol_of_atoms": 0.8, "density_g_per_cm3": 10.98, "volume_Å3_per_atom": 20.9, "magnetic_order": "none", "formation_energy_with_spin_orbit_eV_per_atom": -0.468, "band_gap_with_spin_orbit_eV": 0.0, "states_at_fermi_level_with_spin_orbit_per_eV_per_atom": 0.34, "dimensions_of_bonding": 3, "is_polar": false, "nearest_neighbours_Å": {"Pt–Sn": 2.65, "Rh–Sn": 2.74}, "neighbours": {"Rh": "6 Sn at 2.74 Å and 2 Pt at 2.75 Å", "Pt": "7 Sn (3 at 2.65, 3 at 2.88 and 1 at 2.90 Å) and 1 Rh at 2.75 Å", "Sn1": "4 Pt (3 at 2.65 and 1 at 2.90 Å) and 6 Sn (3 at 3.08 and 3 at 3.52 Å)", "Sn2": "3 Rh at 2.74 Å, 3 Pt at 2.88 Å and 6 Sn (3 at 3.47 and 3 at 3.52 Å)"}, "lowest_mixture_of_other_formulas": [{"formula": "RhPtSn4", "space_group": "P4/mmm", "share_of_atoms": 0.429, "formation_energy_eV_per_atom": -0.435, "structure_is_from": "Alexandria"}, {"formula": "PtSn", "space_group": "P6_3/mmc", "share_of_atoms": 0.286, "formation_energy_eV_per_atom": -0.607, "structure_is_from": "the Materials Project"}, {"formula": "RhPtSn2", "space_group": "P-3m1", "share_of_atoms": 0.286, "formation_energy_eV_per_atom": -0.565, "structure_is_by_analogy": true}], "energy_above_that_mixture_meV_per_atom": 33}, "notes_on_the_results": {"notes": ["The relaxed crystal is itself among the listed phases, one from Alexandria.", "No lower state came from starting with parallel or opposed spins."]}, "run_times": {"relaxation_and_ground_state": ["The learned potential PET-MAD, first guess at the structure, which DFT may not use (7 atoms): 10 s on 4 vCPUs (AMD EPYC).", "Our DFT code, r²SCAN single point, 7 runs (7 atoms): from 7 s (338 k-points, light settings) to 14 s (722 k-points) on 4 vCPUs (Intel Xeon), summing to 78 s.", "Our DFT code, r²SCAN single point, 3 runs (14 atoms, spin-polarised, light settings): from 10 s (169 k-points) to 20 s (196 k-points) on 16 vCPUs (AMD EPYC), summing to 44 s.", "Our DFT code, r²SCAN relaxation (7 atoms, 338 k-points, 5 steps): 16 s on 4 vCPUs (AMD EPYC).", "Our DFT code, r²SCAN single point with band energies (7 atoms, 392 k-points, bands at 180 k-points): 10 s on 16 vCPUs (AMD EPYC).", "Our DFT code, r²SCAN single point with density of states (7 atoms, 121 k-points, 968-point k-mesh for the density of states): 15 s on 4 vCPUs (Intel Xeon).", "Our DFT code, r²SCAN+SOC single point with density of states (7 atoms, 121 k-points, 968-point k-mesh for the density of states): 13 s on 16 vCPUs (AMD EPYC).", "Together these used 26 vCPU-minutes."]}}